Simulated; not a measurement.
{"formula": "Mg2P2O7", "space_group": "C2/m", "property": "Seebeck coefficient against doping and temperature", "of": {"carriers": "holes"}, "method": {"name": "Boltzmann equation at a constant relaxation time, on HSE06's bands with spin–orbit coupling, as our own script fitted them to its levels and r²SCAN's", "program": "The DFT code and BoltzTraP2 26.3.1"}, "notes": ["BoltzTraP2 interpolated the bands from 240 k-points that symmetry leaves distinct, and misses further points near the edges by about 1 meV.", "Each mass is that of one parabolic band with as many holes and the same conductivity or Seebeck coefficient.", "The values without an axis are for grains of all orientations side by side. In so low a symmetry the axes are the conductivity's principal ones, which are found anew at each doping and temperature.", "While one sign of carrier conducts, the coefficient depends on how the relaxation time changes with energy, and not on its length. The second set of values has scattering in proportion to the density of states, which in doped crystals missed measurements by more, nearly always falling short, and sometimes had the wrong sign.", "Doping only moves the Fermi level in the static crystal's bands, which is crude at 10²¹ per cm³. Phonon drag and polarons are left out, and whether the crystal can be so doped or so heated isn't calculated.", "The remaining notes are on the crystal's structure and ground state.", "The gap in r²SCAN is typically 20 to 30% too narrow, by our tests."], "caution": "Some of these results are doubtful; see the notes after them.", "structure": {"cell": {"a": 6.462, "b": 8.288, "c": 4.507, "beta": 103.66}, "sites": [["Mg", "4g", 0, 0.3121, 0], ["P", "4i", 0.2198, 0, 0.4065], ["O", "2c", 0, 0, 0.5], ["O", "4i", 0.3811, 0, 0.7131], ["O", "8j", 0.2264, 0.1524, 0.2203]], "relaxed_in": "r²SCAN", "starting_structure": "a calculated one from the Materials Project"}, "values": {"net_doping_per_cm3": [1e+18, 1e+19, 1e+20, 1e+21], "seebeck_coefficient_microvolt_per_K": {"300 K": [635, 437, 246, 91], "600 K": [734, 536, 340, 158], "900 K": [799, 601, 404, 215]}, "seebeck_coefficient_with_scattering_by_density_of_states_microvolt_per_K": {"300 K": [568, 370, 183, 43], "600 K": [664, 466, 270, 89], "900 K": [724, 526, 328, 138]}, "seebeck_coefficient_by_axis_microvolt_per_K": {"best conducting": {"300 K": [639, 441, 250, 97], "600 K": [741, 542, 346, 164], "900 K": [801, 602, 405, 215]}, "second": {"300 K": [631, 433, 241, 80], "600 K": [716, 518, 321, 134], "900 K": [773, 575, 377, 187]}, "third": {"300 K": [628, 431, 241, 99], "600 K": [770, 572, 378, 214], "900 K": [867, 670, 473, 289]}}, "conductivity_over_relaxation_time_1e18_per_ohm_m_s": {"300 K": [0.011, 0.11, 1.1, 9.5], "600 K": [0.0086, 0.086, 0.84, 7.2], "900 K": [0.006, 0.06, 0.59, 5.3]}, "conductivity_over_relaxation_time_by_axis_1e18_per_ohm_m_s": {"best conducting": {"300 K": [0.018, 0.18, 1.7, 16], "600 K": [0.014, 0.14, 1.4, 12], "900 K": [0.01, 0.1, 0.99, 9.0]}, "second": {"300 K": [0.013, 0.13, 1.3, 11], "600 K": [0.0094, 0.094, 0.92, 7.4], "900 K": [0.0059, 0.059, 0.58, 4.9]}, "third": {"300 K": [0.0027, 0.027, 0.26, 2.2], "600 K": [0.0022, 0.022, 0.22, 2.0], "900 K": [0.002, 0.02, 0.2, 1.9]}}, "fermi_level_below_the_valence_band_top_eV": {"300 K": [-0.13, -0.07, 0.0, 0.1], "600 K": [-0.32, -0.2, -0.08, 0.07], "900 K": [-0.55, -0.37, -0.19, 0.0]}, "conductivity_mass_in_electron_masses": {"300 K": [2.5, 2.5, 2.6, 3.0], "600 K": [3.3, 3.3, 3.3, 3.9], "900 K": [4.7, 4.7, 4.8, 5.3]}, "seebeck_mass_in_electron_masses": {"300 K": [3.0, 3.0, 3.1, 3.2], "600 K": [3.2, 3.2, 3.2, 3.3], "900 K": [3.6, 3.6, 3.6, 3.6]}, "highest_power_factor_over_relaxation_time_1e10_W_per_m_K2_s": {"300 K": 8.8, "600 K": 18, "900 K": 24}, "doping_at_that_power_factor_per_cm3": {"300 K": 4e+20, "600 K": 9e+20, "900 K": 1e+21}, "seebeck_coefficient_at_that_power_factor_microvolt_per_K": {"300 K": 138, "600 K": 167, "900 K": 215}, "gap_of_these_bands_eV": 7.5}, "ground_state": {"method": "r²SCAN", "program": "dft", "energy_above_hull_meV_per_atom": 0, "magnetic_order": "none"}, "notes_on_the_results": {"notes": ["The bands are r²SCAN's, corrected by a fit to HSE06's own levels at 60 k-points. Near the edges the fit misses a point that is left out of it by about 2 meV, on average.", "The bands have a gap of 7.50 eV, against a gap of 6.34 eV in r²SCAN with spin–orbit coupling.", "Within 0.3 eV of their top, the valence bands have maxima at the zone-boundary point k = (0, 0, 0.5) (one valley), at Γ (one valley, 0.25 eV lower) and at a point near k = (0, 0.58, 0.5) (2 valleys, 0.28 eV lower). Here k is in the reciprocal axes of the conventional cell. Valleys with a barrier of under 15 meV between them count as one.", "The highest power factor is sought among the dopings of 10¹⁷ to 10²¹ per cm³ that give the coefficient the carriers' own sign, and leave the Fermi level within 0.5 eV of the gap. At 900 K it is still rising at one of those limits."], "on_the_method": {"known_error": "In our only tests with gaps over 1 eV in r²SCAN, on three oxides and TiCoSb, whose gaps reach 2.2 eV, it fell short of all 14 measured coefficients, typically by a third."}}, "run_times": {"this_property": ["r²SCAN+SOC single point with band energies, 5 runs (11 atoms, 80 k-points): from 7 s (bands at 17 k-points) to 17 s (bands at 127 k-points) on 16 vCPUs (AMD EPYC), summing to 50 s.", "Gaussian-process model of a hybrid's correction to the bands, 3 runs: 1 to 2 s each on 4 vCPUs (Intel Xeon), summing to 5 s.", "HSE06+SOC single point with band energies, 2 runs (11 atoms, 48 k-points, light settings): 61 s (bands at 19 k-points) and 62 s (bands at 24 k-points) on 16 vCPUs (AMD EPYC).", "BoltzTraP2, band interpolation and Boltzmann transport (11 atoms, 6 bands, 240 irreducible k-points): 8 s on 4 vCPUs (Intel Xeon).", "BoltzTraP2, band interpolation and search for valleys (11 atoms, 6 bands, 240 irreducible k-points): 3 s on 4 vCPUs (Intel Xeon).", "Together these used 47 vCPU-minutes."]}}